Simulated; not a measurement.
{"formula": "Sc4NiAg3", "space_group": "P4/mmm", "property": "relaxed structure and formation energy", "method": {"name": "r²SCAN", "program": "dft", "known_error": "On alloys and other crystals with few anions or none in our tests, it missed measured formation enthalpies by 0.05 eV per atom and volumes by 1.5% on average. Its competing phases and elements may have used any of our builds. Put on one zero, their energies agreed within 0.13 meV per atom in nine of ten, but about one magnetic run in fifty ended in another state."}, "notes": ["A learned potential took the relaxation's first steps, and DFT finished it. No distortion of lower symmetry was looked for, except any that an order of spins or orbitals brings, so the crystal may be unstable against one.", "The hull is built from a list of measured and predicted phases of these elements, in the same method. Most of those were relaxed by a learned potential and then loosely by DFT, which in a few left the potential's cell as it was.", "In our tests the cohesive energies of 22 transition metals missed by 0.4 eV per atom on average, and a compound carries its elements' errors in proportion.", "The states at the Fermi level are averaged over about 0.1 eV.", "A label such as Sc1 counts that element's sites, in the structure's order.", "The formation energy is relative to hcp Sc (ferromagnetic in r²SCAN, unlike the real metal; the moments lower that metal by about 40 meV per Sc atom), ferromagnetic fcc Ni and fcc Ag.", "Our list of phases has no other structure of this formula, so none was compared."], "structure": {"cell": {"a": 3.294, "c": 13.851}, "sites": [["Sc", "2g", 0, 0, 0.1085], ["Sc", "2g", 0, 0, 0.3699], ["Ni", "1c", 0.5, 0.5, 0], ["Ag", "1d", 0.5, 0.5, 0.5], ["Ag", "2h", 0.5, 0.5, 0.2404]], "relaxed_in": "r²SCAN", "before_relaxation": {"source": "a calculated one from the Alexandria database", "space_group": "P4/mmm", "cell": {"a": 3.347, "c": 13.726}, "sites": [["Sc", "2g", 0, 0, 0.1094], ["Sc", "2g", 0, 0, 0.3701], ["Ni", "1c", 0.5, 0.5, 0], ["Ag", "1d", 0.5, 0.5, 0.5], ["Ag", "2h", 0.5, 0.5, 0.2412]]}}, "values": {"formation_energy_eV_per_atom": -0.305, "energy_above_hull_meV_per_atom": 11, "cohesive_energy_eV_per_atom": 3.98, "band_gap_eV": 0.0, "states_at_fermi_level_per_eV_per_atom": 0.72, "unenhanced_sommerfeld_coefficient_mJ_per_K2_per_mol_of_atoms": 1.69, "density_g_per_cm3": 6.21, "volume_Å3_per_atom": 18.79, "magnetic_order": "none", "dimensions_of_bonding": 3, "is_polar": false, "nearest_neighbours_Å": {"Sc–Ni": 2.77, "Sc–Ag": 2.94}, "neighbours": {"Sc1": "4 Ni at 2.77 Å, 4 Ag at 2.96 Å and 6 Sc (1 at 3.00, 4 at 3.29 and 1 at 3.62 Å)", "Sc2": "8 Ag (4 at 2.94 and 4 at 2.95 Å) and 6 Sc (4 at 3.29, 1 at 3.61 and 1 at 3.62 Å)", "Ni": "8 Sc at 2.77 Å, 4 Ni at 3.29 Å and 2 Ag at 3.33 Å", "Ag1": "8 Sc at 2.95 Å and 4 Ag at 3.29 Å", "Ag2": "8 Sc (4 at 2.94 and 4 at 2.96 Å), 4 Ag at 3.29 Å and 1 Ni at 3.33 Å"}, "lowest_mixture_of_other_formulas": [{"formula": "ScAg", "space_group": "Pm-3m", "share_of_atoms": 0.625, "formation_energy_eV_per_atom": -0.266, "structure_is_from": "the Materials Project"}, {"formula": "Sc3Ni2Ag", "space_group": "P4/mmm", "share_of_atoms": 0.375, "formation_energy_eV_per_atom": -0.401, "structure_is_by_analogy": true}], "energy_above_that_mixture_meV_per_atom": 11}, "notes_on_the_results": {"notes": ["The relaxed crystal is itself among the listed phases, one from Alexandria.", "No lower state came from starting with parallel or opposed spins."]}, "run_times": {"relaxation_and_ground_state": ["The learned potential PET-OMat, first guess at the structure, which DFT may not use (8 atoms): 12 s on 4 vCPUs (AMD EPYC).", "r²SCAN single point, 9 runs: from 12 s (8 atoms, 256 k-points, light settings) to 40 s (16 atoms, 128 k-points, spin-polarised, light settings) on 4 vCPUs (AMD EPYC), summing to 3.6 min.", "r²SCAN single point (16 atoms, 128 k-points, spin-polarised, light settings): 14 s on 16 vCPUs (AMD EPYC).", "r²SCAN relaxation (8 atoms, 256 k-points, 5 steps): 25 s on 4 vCPUs (AMD EPYC).", "r²SCAN single point with band energies (8 atoms, 288 k-points, bands at 162 k-points): 26 s on 4 vCPUs (AMD EPYC).", "Together these used 22 vCPU-minutes."]}}